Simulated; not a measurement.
{"formula": "Sc2MgRh5Si2", "space_group": "P4/mbm", "property": "Bader charges", "method": {"name": "r²SCAN, with Bader's analysis of the density", "program": "our DFT code", "known_error": "In our tests on over 100 crystals, our DFT code's and VASP's mean charges of an element differed by 0.01 e in the median, and by about 0.3 e at most, in perchlorates, where our DFT code's match a calculation with all the electrons."}, "notes": ["Sites are numbered by element in the order of the structure's list, and are given only where an element's atoms differ by 0.05 e or more.", "A Bader charge is not an oxidation state: in a salt it's usually smaller, and in an alloy it also counts how the atoms share the space.", "Our own script averages the atoms' charges, and gives any maximum of the density on a bond between two like atoms of a non-metal or metalloid to those atoms.", "Electrons between the atoms, as in an electride, count as an atom's unless the density has a maximum there."], "structure": {"cell": {"a": 9.54, "c": 3.356}, "sites": [["Sc", "4g", 0.1727, 0.6727, 0], ["Mg", "2a", 0, 0, 0], ["Rh", "2c", 0, 0.5, 0.5], ["Rh", "8j", 0.071, 0.2124, 0.5], ["Si", "4g", 0.3731, 0.8731, 0]], "relaxed_in": "r²SCAN", "starting_structure": "a calculated one from the Alexandria database"}, "values": {"mean_charges_e": {"Sc": 1.68, "Mg": 1.57, "Rh": -1.32, "Si": 0.84}, "charges_of_unlike_sites_e": {"Rh1": -1.15, "Rh2": -1.36}, "mean_basin_volumes_Å3": {"Sc": 10.6, "Mg": 5.5, "Rh": 21.3, "Si": 9.9}}, "ground_state": {"method": "r²SCAN", "program": "our DFT code", "energy_above_hull_meV_per_atom": 3, "magnetic_order": "none"}, "run_times": {"this_property": ["Our DFT code, r²SCAN single point with Bader charges (20 atoms, 288 k-points): 21 s on 16 vCPUs (AMD EPYC)."]}}